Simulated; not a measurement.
{"formula": "Mg2Pb", "space_group": "Fm-3m", "property": "the thermal expansion, the Grüneisen parameter, and the volume and bulk modulus when warm", "method": {"name": "quasi-harmonic phonons, starting from the crystal as relaxed in r²SCAN", "program": "The DFT code; the learned potential PET-OMAD; the learned potential PET-MAD; the learned potential PET-OMat", "settings": {"functional": "PBEsol", "axes": false}, "run_in": "PBEsol", "by_quantity": ["bulk modulus: PBEsol, Reuss's bound at 300 K, on the crystal relaxed again in that", "Grüneisen parameter, linear thermal expansion: PBEsol, quasi-harmonic to first order, at 300 K, on the crystal relaxed again in that", "heat capacity: PBEsol, quasi-harmonic to first order, at constant pressure, with the electrons' part, if any, at 300 K, on the crystal relaxed again in that"], "in_general": "Phonons at a few wavevectors are calculated with the crystal pulled and pushed, after relaxing it in the chosen functional. Grüneisen's relation gives the expansion, at the volume of 0 K. Further anharmonicity and magnetic disorder are left out. For 50 simple crystals at 300 K, PBEsol and r²SCAN were typically 5–10% off measurement, and one time in ten a quarter off (Adachi, 2009; Corruccini and Gniewek, 1961; others). The DFT code gives the forces and stresses. Our own scripts take the compliance and the phonons by finite differences, and sum over the modes. Learned potentials, on structures that they relaxed, usually guide the choice of wavevectors and swelling.", "caveats": ["Learned potentials only chose its wavevectors and screened its stability.", "Here the full approximation takes each frequency as a straight line in the strain. In our test on seven cubic crystals, a fifth to a third of its rise over the first-order value came from that simplification.", "This first-order formula was chosen here over the full quasi-harmonic one because it matched measured expansions better, and this crystal may have been among those compared."]}, "structure": {"cell": {"a": 6.828}, "sites": [["Mg", "8c", 0.25, 0.25, 0.25], ["Pb", "4a", 0, 0, 0]], "relaxed_in": "r²SCAN", "starting_structure": "a measured one from the Crystallography Open Database"}, "values": {"mean_linear_thermal_expansion_at_300_K_by_PBEsol_in_10⁻⁶/K": 19.9, "mean_linear_thermal_expansion_from_300_to_1000_K_by_PBEsol_in_10⁻⁶/K": null, "mean_Grüneisen_parameter_at_300_K_by_PBEsol": 1.5, "thermal_pressure_coefficient_at_300_K_by_PBEsol_in_MPa/K": 2.21, "Reuss_bulk_modulus_at_300_K_by_PBEsol_in_GPa": "35.1 (and 38.1 at 0 K without vibrations)", "heat_capacity_at_constant_pressure_at_300_K_by_PBEsol_in_J/(K·mol_of_atoms)": 24.5, "volume_at_300_K_with_vibrations_by_PBEsol_in_Å³_per_atom": "27.16 (and 26.63 without them)", "mean_linear_thermal_expansion_at_300_K_in_the_full_quasi-harmonic_approximation_by_PBEsol_in_10⁻⁶/K": 22.1, "share_of_the_positive_part_of_the_expansion_at_300_K_that_modes_with_a_negative_Grüneisen_parameter_cancel_by_PBEsol_in_%": 0}, "notes_on_the_results": {"notes": ["Thermal expansion, quasi-harmonic to first order, in the DFT code with PBEsol, after relaxing the crystal again in that method, to 26.63 Å³ per atom. There it has lost its gap, so these are the phonons of another electronic state. The phonons are frozen waves at 2 special wavevectors, in supercells of up to 12 atoms, with the crystal pulled and pushed by up to 0.8%. The wavevectors were chosen by the learned potentials PET-OMAD and PET-MAD, which give 20.9 and 18.6 × 10⁻⁶/K for the mean coefficient, on structures that the potentials relaxed and DFT didn't. In our tests such a set typically missed a denser one's mean coefficient by 1%, and one time in ten by 4%.", "At 300 K the mean linear coefficient is 19.9 × 10⁻⁶/K. The mean coefficient is 13.7 at 100 K, 18.6 at 200 K, 20.4 at 400 K, 20.7 at 500 K and 21.0 at 700 K. By 1000 K its mean length has changed by over 1.7%, beyond which this first-order theory isn't trusted. At face value, and if the crystal stays solid, it gives 21.2 at 1000 K, 21.4 at 1300 K and an average of 20.8 from 300 to 1000 K, which isn't counted as a result. The modes and the stiffness are kept as at 0 K, so a real crystal's coefficient usually rises further when hot.", "At 300 K the coefficient is the mean Grüneisen parameter, 1.50, times the heat capacity, 1.48 J/(K cm³), over three times the bulk modulus, 37.0 GPa by Reuss's bound, all at the volume that zero-point motion gives at 0 K. The first two multiply to the thermal pressure coefficient, by which the pressure rises at fixed volume: 2.21 MPa/K. The full quasi-harmonic approximation, which lets the crystal soften as it swells, gives 22.1 × 10⁻⁶/K, which is no surer. Here the full approximation takes each frequency as a straight line in the strain. In our test on seven cubic crystals, a fifth to a third of its rise over the first-order value came from that simplification.", "The lowest third of the modes, at 55 cm⁻¹ on average and with 90% of their kinetic energy on Pb, have a Grüneisen parameter of 0.99, and add 4.6 × 10⁻⁶/K to the mean coefficient. For the middle third (162 cm⁻¹, 95% on Mg) those are 1.77 and 7.8, and for the highest (210 cm⁻¹, 95% on Mg) 1.74 and 7.4. In our test, a finer set of wavevectors typically moved such a parameter by under 0.1, but by up to 0.4, and a frequency by up to 6%. The electrons add 0.1 × 10⁻⁶/K to the mean coefficient. No mode at these wavevectors has a negative Grüneisen parameter.", "Zero-point motion changes the static crystal's volume by +0.70%, and warming to 300 K by a further +1.28%, which makes 27.16 Å³ per atom. That takes the bulk modulus from the static crystal's 38.1 GPa to 35.1. The heat capacity at 300 K is 23.9 J/(K·mol of atoms) at constant volume, and 24.5 at constant pressure. Of each, 0.1 is the electrons'.", "The calculated modes' frequencies follow, in cm⁻¹ at the volume of 0 K, with each one's Grüneisen parameter under an even pressure in brackets. At q = (1/4, 1/4, 1/4), which stands for 25.0% of the zone: 2 × 31 (0.79), 67 (1.27), 171 (1.75), 2 × 174 (1.75), 2 × 194 (1.72), 221 (1.62). At q = (3/4, 1/4, 1/4), which stands for 75.0% of the zone: 44 (0.82), 60 (0.95), 75 (1.25), 155 (1.76), 156 (1.76), 162 (1.83), 201 (1.91), 201 (1.86), 233 (1.48). Here q is in the reciprocal axes of the conventional cell.", "In DFT the crystal is stable at the wavevectors that were calculated, near the volume that zero-point motion gives it, and hasn't been tested elsewhere. The electrons are smeared by 0.25 eV, which can hide an instability that comes from states near the Fermi level. The crystal is stable throughout the zone in the learned potentials PET-OMAD, PET-MAD and PET-OMat, on structures that the potentials relaxed and DFT didn't. Left out are defects, melting and other changes of phase, and any anharmonicity beyond the modes' shift with strain."], "on_the_method": {"caveats": ["The wavevectors were chosen by the learned potentials PET-OMAD and PET-MAD, which give 20.9 and 18.6 × 10⁻⁶/K for the mean coefficient, on structures that the potentials relaxed and DFT didn't. In our tests such a set typically missed a denser one's mean coefficient by 1%, and one time in ten by 4%.", "For the middle third (162 cm⁻¹, 95% on Mg) those are 1.77 and 7.8, and for the highest (210 cm⁻¹, 95% on Mg) 1.74 and 7.4. In our test, a finer set of wavevectors typically moved such a parameter by under 0.1, but by up to 0.4, and a frequency by up to 6%."]}}, "run_times": {"this_calculation": ["PBEsol single point, 17 runs: from 3 s (3 atoms, 5×5×5 k-mesh) to 58 s (12 atoms, 84 k-points) on 4 vCPUs (Intel Xeon), summing to 7.1 min.", "PBEsol relaxation, 2 runs (3 atoms, 3 steps): 12 s (8×8×8 k-mesh) and 23 s (14×14×14 k-mesh) on 4 vCPUs (Intel Xeon).", "The learned potential PET-OMAD, relaxation, and quasi-harmonic phonons in supercells (3-atom unit cell): 24 s on 4 vCPUs (AMD EPYC).", "The learned potential PET-MAD, relaxation, and quasi-harmonic phonons in supercells (3-atom unit cell): 26 s on 4 vCPUs (AMD EPYC).", "The learned potential PET-OMat, relaxation, and quasi-harmonic phonons in supercells (3-atom unit cell): 23 s on 4 vCPUs (AMD EPYC).", "Together these used 36 vCPU-minutes."]}}